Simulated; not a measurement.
{"formula": "AgMnVO4", "space_group": "Pnma", "property": "infrared spectrum", "method": {"name": "r²SCAN+U (U = 1.7 eV on Mn and 1 eV on V), from the harmonic vibrations at Γ and the Born charges, with those charges from Berry phases, and with the electronic permittivity in HSE06", "program": "dft", "known_error": "In our tests of r²SCAN on 200 measured infrared and Raman lines of 41 crystals, half of the frequencies were within 1.6% and nine in ten within 7%, soft ones worst, but no intensity was compared with a measurement; none of those tests was on a magnet."}, "notes": ["In our tests HSE06's electronic permittivity was 5% below the measured one in MnO, and 7 to 25% below PBEsol+U's in four oxides.", "By symmetry, the optical modes are 11Ag + 7B1g + 11B2g + 7B3g, seen in Raman spectra alone; 13B1u + 9B2u + 13B3u, seen in infrared spectra alone; and 10Au, seen in neither.", "Only a few kinds of bond are examined in naming a mode's motion, so it may also stretch others.", "The magnetic order has less symmetry than the atoms, and the modes are averaged over its domains, so any splitting that it causes is left out.", "The lines are at their harmonic, transverse frequencies. Stability away from Γ wasn't calculated. Intensities are areas, averaged over directions and for a mole of the formula as it's written. A relative one has the largest as 100, and is null where symmetry forbids the line. Brackets give the direction of the field that is absorbed. Only the main shares of the kinetic energy are given.", "The remaining notes are on the crystal's structure and ground state.", "In our tests on oxides, the gap in r²SCAN with a U missed measured ones by 0.5 eV on average, and was about as often too wide as too narrow.", "r²SCAN+U can choose the wrong magnetic order, or give one to a crystal that really has none."], "structure": {"cell": {"a": 9.572, "b": 6.827, "c": 5.363}, "sites": [["Ag", "4c", 0.15, 0.25, 0.4983], ["Mn", "4a", 0, 0, 0], ["V", "4c", 0.3219, 0.25, 0.0198], ["O", "4c", 0.1383, 0.25, 0.0575], ["O", "4c", 0.3814, 0.25, 0.713], ["O", "8d", 0.1153, 0.552, 0.6757]], "relaxed_in": "r²SCAN+U (U = 1.7 eV on Mn and 1 eV on V)", "starting_structure": "a calculated one from the Materials Project"}, "values": {"infrared_active_lines": 35, "strongest_line_cm-1": 792, "its_intensity_km_per_mol": 1394, "total_intensity_km_per_mol": 5339, "highest_polar_longitudinal_frequency_cm-1": 901, "lines": [{"frequency_cm-1": 47, "symmetry": "Au", "relative_intensity": null, "raman_active": false, "kinetic_energy": "Ag 60%, Mn 22%, O 15%"}, {"frequency_cm-1": 56, "symmetry": "B3g", "relative_intensity": null, "raman_active": true, "kinetic_energy": "Ag 72%, O 16%"}, {"frequency_cm-1": 56, "symmetry": "B1g", "relative_intensity": null, "raman_active": true, "kinetic_energy": "Ag 78%"}, {"frequency_cm-1": 58, "symmetry": "B1u (∥ c)", "relative_intensity": 0, "raman_active": false, "kinetic_energy": "Ag 93%"}, {"frequency_cm-1": 58, "symmetry": "Ag", "relative_intensity": null, "raman_active": true, "kinetic_energy": "Ag 97%"}, {"frequency_cm-1": 61, "symmetry": "Au", "relative_intensity": null, "raman_active": false, "kinetic_energy": "Mn 79%, Ag 17%"}, {"frequency_cm-1": 62, "symmetry": "B2u (∥ b)", "relative_intensity": 4, "raman_active": false, "kinetic_energy": "Mn 90%", "motion": "stretches Mn–O"}, {"frequency_cm-1": 69, "symmetry": "B2g", "relative_intensity": null, "raman_active": true, "kinetic_energy": "Ag 99%"}, {"frequency_cm-1": 73, "symmetry": "B3u (∥ a)", "relative_intensity": 0, "raman_active": false, "kinetic_energy": "Ag 35%, O 28%, Mn 24%"}, {"frequency_cm-1": 83, "symmetry": "B2u (∥ b)", "relative_intensity": 0, "raman_active": false, "kinetic_energy": "Ag 41%, Mn 30%, O 22%"}, {"frequency_cm-1": 83, "symmetry": "Ag", "relative_intensity": null, "raman_active": true, "kinetic_energy": "Ag 85%"}, {"frequency_cm-1": 85, "symmetry": "B3u (∥ a)", "relative_intensity": 0, "raman_active": false, "kinetic_energy": "Ag 83%"}, {"frequency_cm-1": 86, "symmetry": "B3u (∥ a)", "relative_intensity": 1, "raman_active": false, "kinetic_energy": "Ag 30%, Mn 26%, O 24%"}, {"frequency_cm-1": 88, "symmetry": "B2g", "relative_intensity": null, "raman_active": true, "kinetic_energy": "Ag 92%"}, {"frequency_cm-1": 99, "symmetry": "Au", "relative_intensity": null, "raman_active": false, "kinetic_energy": "Mn 47%, O 47%"}, {"frequency_cm-1": 117, "symmetry": "B1u (∥ c)", "relative_intensity": 0, "raman_active": false, "kinetic_energy": "Ag 37%, Mn 36%, O 19%"}, {"frequency_cm-1": 125, "symmetry": "Au", "relative_intensity": null, "raman_active": false, "kinetic_energy": "Mn 37%, O 36%, V 27%"}, {"frequency_cm-1": 132, "symmetry": "B3u (∥ a)", "relative_intensity": 8, "raman_active": false, "kinetic_energy": "Mn 68%, O 20%", "motion": "stretches Mn–O"}, {"frequency_cm-1": 133, "symmetry": "B1u (∥ c)", "relative_intensity": 1, "raman_active": false, "kinetic_energy": "O 26%, V 26%, Mn 26%"}, {"frequency_cm-1": 139, "symmetry": "Ag", "relative_intensity": null, "raman_active": true, "kinetic_energy": "O 53%, V 37%", "motion": "shifts VO₄ groups"}, {"frequency_cm-1": 147, "symmetry": "B3g", "relative_intensity": null, "raman_active": true, "kinetic_energy": "O 52%, V 27%, Ag 20%", "motion": "shifts VO₄ groups"}, {"frequency_cm-1": 149, "symmetry": "B1u (∥ c)", "relative_intensity": 12, "raman_active": false, "kinetic_energy": "Mn 49%, O 30%"}, {"frequency_cm-1": 157, "symmetry": "B2g", "relative_intensity": null, "raman_active": true, "kinetic_energy": "O 77%, V 20%"}, {"frequency_cm-1": 161, "symmetry": "B1g", "relative_intensity": null, "raman_active": true, "kinetic_energy": "O 83%", "motion": "turns VO₄ groups"}, {"frequency_cm-1": 164, "symmetry": "B2u (∥ b)", "relative_intensity": 4, "raman_active": false, "kinetic_energy": "Mn 62%, O 30%"}, {"frequency_cm-1": 181, "symmetry": "Ag", "relative_intensity": null, "raman_active": true, "kinetic_energy": "V 53%, O 42%", "motion": "shifts VO₄ groups"}, {"frequency_cm-1": 181, "symmetry": "Au", "relative_intensity": null, "raman_active": false, "kinetic_energy": "Mn 50%, O 47%"}, {"frequency_cm-1": 187, "symmetry": "B2u (∥ b)", "relative_intensity": 0, "raman_active": false, "kinetic_energy": "O 61%, Mn 36%"}, {"frequency_cm-1": 197, "symmetry": "B2g", "relative_intensity": null, "raman_active": true, "kinetic_energy": "O 63%, V 32%"}, {"frequency_cm-1": 200, "symmetry": "B1u (∥ c)", "relative_intensity": 0, "raman_active": false, "kinetic_energy": "O 48%, Mn 44%"}, {"frequency_cm-1": 201, "symmetry": "B3g", "relative_intensity": null, "raman_active": true, "kinetic_energy": "O 93%", "motion": "turns VO₄ groups"}, {"frequency_cm-1": 209, "symmetry": "B2g", "relative_intensity": null, "raman_active": true, "kinetic_energy": "V 50%, O 50%", "motion": "shifts VO₄ groups"}, {"frequency_cm-1": 212, "symmetry": "B1u (∥ c)", "relative_intensity": 2, "raman_active": false, "kinetic_energy": "O 48%, Mn 44%"}, {"frequency_cm-1": 216, "symmetry": "B2u (∥ b)", "relative_intensity": 8, "raman_active": false, "kinetic_energy": "O 41%, Mn 35%"}, {"frequency_cm-1": 220, "symmetry": "B3u (∥ a)", "relative_intensity": 6, "raman_active": false, "kinetic_energy": "Mn 80%, O 19%"}, {"frequency_cm-1": 223, "symmetry": "B1g", "relative_intensity": null, "raman_active": true, "kinetic_energy": "O 51%, V 38%", "motion": "shifts VO₄ groups"}, {"frequency_cm-1": 226, "symmetry": "Au", "relative_intensity": null, "raman_active": false, "kinetic_energy": "O 38%, Mn 36%"}, {"frequency_cm-1": 233, "symmetry": "Ag", "relative_intensity": null, "raman_active": true, "kinetic_energy": "O 93%", "motion": "turns VO₄ groups"}, {"frequency_cm-1": 238, "symmetry": "B3u (∥ a)", "relative_intensity": 6, "raman_active": false, "kinetic_energy": "O 65%, Mn 21%", "motion": "turns VO₄ groups"}, {"frequency_cm-1": 263, "symmetry": "B1u (∥ c)", "relative_intensity": 8, "raman_active": false, "kinetic_energy": "Mn 61%, V 22%, O 17%"}, {"frequency_cm-1": 269, "symmetry": "B1g", "relative_intensity": null, "raman_active": true, "kinetic_energy": "O 98%", "motion": "stretches Mn–O"}, {"frequency_cm-1": 271, "symmetry": "Au", "relative_intensity": null, "raman_active": false, "kinetic_energy": "O 78%"}, {"frequency_cm-1": 273, "symmetry": "B3g", "relative_intensity": null, "raman_active": true, "kinetic_energy": "O 84%", "motion": "turns VO₄ groups"}, {"frequency_cm-1": 275, "symmetry": "B3u (∥ a)", "relative_intensity": 6, "raman_active": false, "kinetic_energy": "Mn 45%, O 34%, V 18%"}, {"frequency_cm-1": 289, "symmetry": "B2u (∥ b)", "relative_intensity": 1, "raman_active": false, "kinetic_energy": "O 84%", "motion": "stretches Mn–O"}, {"frequency_cm-1": 309, "symmetry": "B2g", "relative_intensity": null, "raman_active": true, "kinetic_energy": "O 88%", "motion": "bends VO₄ groups"}, {"frequency_cm-1": 324, "symmetry": "B3u (∥ a)", "relative_intensity": 0, "raman_active": false, "kinetic_energy": "O 74%, V 18%", "motion": "bends VO₄ groups"}, {"frequency_cm-1": 328, "symmetry": "B3g", "relative_intensity": null, "raman_active": true, "kinetic_energy": "O 98%", "motion": "bends VO₄ groups"}, {"frequency_cm-1": 332, "symmetry": "Ag", "relative_intensity": null, "raman_active": true, "kinetic_energy": "O 96%", "motion": "bends VO₄ groups"}, {"frequency_cm-1": 342, "symmetry": "B2u (∥ b)", "relative_intensity": 2, "raman_active": false, "kinetic_energy": "O 89%", "motion": "stretches Mn–O"}, {"frequency_cm-1": 347, "symmetry": "Au", "relative_intensity": null, "raman_active": false, "kinetic_energy": "O 85%", "motion": "bends VO₄ groups"}, {"frequency_cm-1": 347, "symmetry": "B1g", "relative_intensity": null, "raman_active": true, "kinetic_energy": "O 91%", "motion": "bends VO₄ groups"}, {"frequency_cm-1": 354, "symmetry": "B3u (∥ a)", "relative_intensity": 2, "raman_active": false, "kinetic_energy": "O 84%", "motion": "bends VO₄ groups"}, {"frequency_cm-1": 357, "symmetry": "Ag", "relative_intensity": null, "raman_active": true, "kinetic_energy": "O 86%", "motion": "bends VO₄ groups"}, {"frequency_cm-1": 358, "symmetry": "B1g", "relative_intensity": null, "raman_active": true, "kinetic_energy": "O 96%", "motion": "bends VO₄ groups"}, {"frequency_cm-1": 359, "symmetry": "B1u (∥ c)", "relative_intensity": 2, "raman_active": false, "kinetic_energy": "O 93%", "motion": "bends VO₄ groups"}, {"frequency_cm-1": 371, "symmetry": "B1u (∥ c)", "relative_intensity": 5, "raman_active": false, "kinetic_energy": "O 76%, V 21%", "motion": "bends VO₄ groups"}, {"frequency_cm-1": 375, "symmetry": "B2g", "relative_intensity": null, "raman_active": true, "kinetic_energy": "O 92%", "motion": "bends VO₄ groups"}, {"frequency_cm-1": 394, "symmetry": "B2u (∥ b)", "relative_intensity": 6, "raman_active": false, "kinetic_energy": "O 75%, V 16%", "motion": "bends VO₄ groups"}, {"frequency_cm-1": 396, "symmetry": "B3g", "relative_intensity": null, "raman_active": true, "kinetic_energy": "O 85%", "motion": "bends VO₄ groups"}, {"frequency_cm-1": 400, "symmetry": "Au", "relative_intensity": null, "raman_active": false, "kinetic_energy": "O 82%", "motion": "bends VO₄ groups"}, {"frequency_cm-1": 404, "symmetry": "Ag", "relative_intensity": null, "raman_active": true, "kinetic_energy": "O 92%", "motion": "bends VO₄ groups"}, {"frequency_cm-1": 421, "symmetry": "B2g", "relative_intensity": null, "raman_active": true, "kinetic_energy": "O 91%", "motion": "bends VO₄ groups"}, {"frequency_cm-1": 428, "symmetry": "B3u (∥ a)", "relative_intensity": 3, "raman_active": false, "kinetic_energy": "O 92%", "motion": "bends VO₄ groups"}, {"frequency_cm-1": 432, "symmetry": "B1u (∥ c)", "relative_intensity": 4, "raman_active": false, "kinetic_energy": "O 87%", "motion": "bends VO₄ groups"}, {"frequency_cm-1": 683, "symmetry": "Ag", "relative_intensity": null, "raman_active": true, "kinetic_energy": "O 63%, V 37%", "motion": "stretches V–O antisymmetrically"}, {"frequency_cm-1": 696, "symmetry": "B3u (∥ a)", "relative_intensity": 80, "raman_active": false, "kinetic_energy": "O 63%, V 36%", "motion": "stretches V–O antisymmetrically"}, {"frequency_cm-1": 705, "symmetry": "B1u (∥ c)", "relative_intensity": 19, "raman_active": false, "kinetic_energy": "O 76%, V 24%", "motion": "stretches V–O antisymmetrically"}, {"frequency_cm-1": 724, "symmetry": "B2g", "relative_intensity": null, "raman_active": true, "kinetic_energy": "O 76%, V 24%", "motion": "stretches V–O"}, {"frequency_cm-1": 726, "symmetry": "Ag", "relative_intensity": null, "raman_active": true, "kinetic_energy": "O 73%, V 27%", "motion": "stretches V–O antisymmetrically"}, {"frequency_cm-1": 740, "symmetry": "B1u (∥ c)", "relative_intensity": 58, "raman_active": false, "kinetic_energy": "O 67%, V 33%", "motion": "stretches V–O antisymmetrically"}, {"frequency_cm-1": 742, "symmetry": "B3u (∥ a)", "relative_intensity": 2, "raman_active": false, "kinetic_energy": "O 79%, V 20%", "motion": "stretches V–O"}, {"frequency_cm-1": 777, "symmetry": "B2g", "relative_intensity": null, "raman_active": true, "kinetic_energy": "O 77%, V 23%", "motion": "stretches V–O"}, {"frequency_cm-1": 792, "symmetry": "B2u (∥ b)", "relative_intensity": 100, "raman_active": false, "kinetic_energy": "O 70%, V 30%", "motion": "stretches V–O antisymmetrically"}, {"frequency_cm-1": 811, "symmetry": "Au", "relative_intensity": null, "raman_active": false, "kinetic_energy": "O 68%, V 32%", "motion": "stretches V–O antisymmetrically"}, {"frequency_cm-1": 818, "symmetry": "B3g", "relative_intensity": null, "raman_active": true, "kinetic_energy": "O 70%, V 30%", "motion": "stretches V–O antisymmetrically"}, {"frequency_cm-1": 827, "symmetry": "Ag", "relative_intensity": null, "raman_active": true, "kinetic_energy": "O 93%", "motion": "stretches V–O"}, {"frequency_cm-1": 835, "symmetry": "B1g", "relative_intensity": null, "raman_active": true, "kinetic_energy": "O 69%, V 31%", "motion": "stretches V–O antisymmetrically"}, {"frequency_cm-1": 838, "symmetry": "B1u (∥ c)", "relative_intensity": 18, "raman_active": false, "kinetic_energy": "O 90%", "motion": "stretches V–O"}, {"frequency_cm-1": 855, "symmetry": "B3u (∥ a)", "relative_intensity": 10, "raman_active": false, "kinetic_energy": "O 87%", "motion": "stretches V–O"}, {"frequency_cm-1": 866, "symmetry": "B2g", "relative_intensity": null, "raman_active": true, "kinetic_energy": "O 81%, V 19%", "motion": "stretches V–O"}]}, "ground_state": {"method": "r²SCAN+U", "program": "dft", "energy_above_hull_meV_per_atom": 11, "magnetic_order": "antiferromagnetic"}, "notes_on_the_results": {"notes": ["The Born charges, as means over directions and each element's atoms, are 1.23 for Ag, 2.77 for Mn, 4.05 for V and −2.01 for O. A line's dipole needn't follow from the mean Born charges, since their principal values run from −3.81 to −1.02 for O."]}, "run_times": {"this_property": ["r²SCAN+U finite-difference Γ-point phonons with their ground state (56 atoms, 24 k-points, spin-polarised): 2.7 h on 16 vCPUs (AMD EPYC).", "r²SCAN+U single point with Berry-phase polarisation, 51 runs (56 atoms, 45 k-points, spin-polarised): 9.6 to 43 min each on 16 vCPUs, summing to 18 h.", "HSE06 single point (56 atoms, 8 k-points, spin-polarised): 4.0 min on 16 vCPUs (AMD EPYC).", "HSE06 DFPT permittivity and Born charges with their ground state (56 atoms, 8 k-points, spin-polarised): 84 min on 32 vCPUs (AMD EPYC).", "Together these used 384 vCPU-hours."]}}